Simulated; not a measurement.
{"formula": "Tl2PbCu(NO2)6", "space_group": "Fmmm", "property": "refractive index and optical absorption", "method": {"name": "r²SCAN by independent particles, moved to HSE06's gap, without excitons, local fields, phonons or spin–orbit coupling", "program": "dft", "known_error": "We have no test on magnets, and in our tests on 54 other crystals with direct gaps over 1.2 eV, it missed the refractive index measured below the gap by 3% on average."}, "notes": ["The onsets share the error of HSE06's gap. In our tests on nine magnetic oxides of copper, HSE06's gap was always wider than the measured one, by 1.4 eV on average.", "Coordinates of k are in the reciprocal axes of the conventional cell.", "The remaining notes are on the crystal's structure and ground state.", "r²SCAN can choose the wrong magnetic order, or give one to a crystal that really has none."], "caution": "Some of these results are doubtful; see the notes after them.", "structure": {"cell": {"a": 10.504, "b": 10.538, "c": 11.065}, "sites": [["Tl", "8f", 0.25, 0.25, 0.25], ["Pb", "4a", 0, 0, 0], ["Cu", "4b", 0, 0, 0.5], ["N", "8g", 0.3063, 0, 0], ["N", "8h", 0, 0.3061, 0], ["N", "8i", 0, 0, 0.2898], ["O", "16m", 0, 0.1009, 0.2302], ["O", "16n", 0.2457, 0, 0.0964], ["O", "16o", 0.1015, 0.2457, 0]], "relaxed_in": "r²SCAN", "starting_structure": "a measured one from the Crystallography Open Database"}, "values": {"refractive_index_at_long_wavelengths": 1.94, "electronic_permittivity": 3.75, "refractive_index_at_589_nm": 2.04, "refractive_index_at_589_nm_by_polarisation": {"along a": 2.09, "along b": 2.11, "along c": 1.92}, "birefringence_at_long_wavelengths": 0.11, "birefringence_at_589_nm": 0.196, "abbe_number": null, "onset_of_direct_absorption_at_1_per_μm_eV": 2.35, "onset_above_band_gap_eV": 0.16, "onset_of_direct_absorption_at_10_per_μm_eV": 3.46, "direct_absorption_at_589_nm_per_μm": 0, "efficiency_of_an_ideal_solar_cell_0.5_μm_thick_by_direct_absorption_percent": 11.4}, "ground_state": {"method": "r²SCAN", "program": "dft", "energy_above_hull_meV_per_atom": 130, "magnetic_order": "ferromagnetic", "kind_of_order_is_decided_in_this_method": false}, "notes_on_the_results": {"notes": ["Every transition is moved up by 1.81 eV, which makes the least direct gap 2.34 eV, as in HSE06. The band gap in HSE06 is 2.19 eV, and without phonons nothing is absorbed between the two.", "The transition across r²SCAN's least direct gap, at a point near k = (0.54, 0.56, 0), is weak: its Kane energy 2|p|²/m is 0.04 eV, as a mean over polarisations (0.04 along a, 0.07 along b and 0.00 along c). The first transition at that point whose mean Kane energy is 1 eV or more lies 1.21 eV higher.", "Some polarisation reaches 1 per μm at 2.34 eV, but from 2.91 to 3.13 eV none does, and only at 3.40 eV do they all. By axis, it is first reached at 2.35 eV along a, 2.34 eV along b and 3.40 eV along c. In between, the strongest absorption falls back to 0.00 per μm, at 3.03 eV.", "Up to 9 eV, the mean ε₂, smoothed, has peaks of 0.54 at 2.5 eV, 2.3 at 4.0 eV, 7.4 at 7.0 eV and 3.9 at 8.6 eV.", "The mean index rises by 0.0236 from 656 to 486 nm, for an Abbe number of 44.2, which doesn't count, since the crystal absorbs at or near those wavelengths.", "Sunlight (AM1.5G) offers 10.8 mA/cm² above the band gap of 2.19 eV, of which a film 500 nm thick on a mirror, with no reflection at its front, absorbs 6.6 by direct transitions. With only the radiative loss of a perfect absorber with that gap, a film's efficiency would be 11.4%. That is as uncertain as the absorption near the edge.", "The shift exceeds the gap that it corrects, so the strength of the absorption near the edge is uncertain. Where that absorption is strong, the index is uncertain too, even at long wavelengths. In a magnet one shift for all transitions is crude, and those within an ion's own shell, which colour many such crystals, are missing. Local fields, which are strong in a molecule or a molecular ion, would lower the index most along its bonds, and can halve the birefringence. If p, d or f levels of Tl and Pb form a band edge, spin–orbit coupling mixes them, which can brighten a weak or forbidden transition, though not one that parity forbids, and can shrink the spread between polarisations.", "A weaker band lies below the main absorption, and the onset at 1 per μm may be either's.", "The remaining notes are on the crystal's structure and ground state.", "The crystal's relaxation began in space group Fm-3 with 22 atoms in the primitive cell, and didn't keep that symmetry.", "The magnetic order is undecided, since the lowest states are too close to rank with confidence. The spins lie 7.4 Å or more apart and hardly couple, so they would be paramagnetic at all but the lowest temperatures.", "Without a U, the gap in r²SCAN of a compound with moments on an open d shell can be several times too narrow."]}, "run_times": {"this_property": ["HSE06 single point with band energies (22 atoms, 3×3×3 k-mesh, bands at 6 k-points, spin-polarised): 80 s on 16 vCPUs (AMD EPYC).", "r²SCAN single point with independent-particle optics, 2 runs (22 atoms, 5×5×5 k-mesh, spin-polarised): 28 s (1 k-point for the optics, 29 empty bands) and 5.2 min (66 empty bands) on 16 vCPUs (AMD EPYC).", "Together these used 1.9 vCPU-hours."]}}